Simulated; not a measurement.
{"formula": "Ba3TeO6", "space_group": "Fm-3m", "property": "band gap", "method": {"name": "HSE06, without phonons or spin–orbit coupling, but for the values that name the coupling", "program": "dft", "known_error": "In our tests on crystals other than halides to which it gave 4 to 6 eV, HSE06 missed 14 measured band gaps by 0.4 eV on average, nearly always too narrow, and 28 edges of absorption by as much, either way."}, "notes": ["The change that spin–orbit coupling makes to the gap is from HSE06 made self-consistent with it."], "caution": "The crystal's structure or ground state is in some doubt; see the notes after the results.", "values": {"band_gap_eV": 5.35, "gap_type": "direct", "valence_top_at": "Γ", "conduction_bottom_at": "Γ", "least_direct_gap_eV": 5.35, "band_gap_with_spin_orbit_eV": 5.35, "least_direct_gap_with_spin_orbit_eV": 5.35}, "structure": {"cell": {"a": 8.836}, "sites": [["Ba", "4a", 0, 0, 0], ["Ba", "8c", 0.25, 0.25, 0.25], ["Te", "4b", 0.5, 0.5, 0.5], ["O", "24e", 0.2819, 0, 0]], "relaxed_in": "r²SCAN", "starting_structure": "a calculated one from the Open Quantum Materials Database"}, "ground_state": {"method": "r²SCAN", "program": "dft", "energy_above_hull_meV_per_atom": 56, "band_gap_eV": 4.43, "band_gap_with_spin_orbit_eV": 4.43, "magnetic_order": "none"}, "notes_on_the_results": {"notes": ["The remaining notes are on the crystal's structure and ground state.", "The crystal lies 56 meV per atom above another structure of this formula, one built by analogy with a form of Sr₃TeO₆, in space group P-1."]}, "run_times": {"this_property": ["HSE06 single point with band energies (10 atoms, 3×3×3 k-mesh, bands at 4 k-points): 5 s on 16 vCPUs (AMD EPYC).", "HSE06 single point (10 atoms, 3×3×3 k-mesh): 5 s on 16 vCPUs (AMD EPYC).", "HSE06+SOC single point (10 atoms, 3×3×3 k-mesh): 11 s on 16 vCPUs (AMD EPYC).", "Together these used 5.6 vCPU-minutes."]}}